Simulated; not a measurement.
{"formula": "Sc3ON2", "space_group": "Immm", "property": "electric field gradients and quadrupole couplings", "method": {"name": "r²SCAN", "program": "dft", "known_error": "In our tests on 74 crystals, 83 quadrupole couplings of various elements lay typically 10% from the measured ones, and within 25% four times in five, though small ones can be far off."}, "notes": ["The gradients are for atoms at rest. Vzz is the tensor's principal value of largest size. A coupling is the size of eQVzz/h, for the isotope's tabulated quadrupole moment Q (Stone, IAEA, INDC(NDS)-0833, 2021). A site's number counts its element's sites in the structure's order."], "caution": "Some of these results are doubtful; see the notes after them.", "values": {"sites": {"Sc1": {"Vzz_1e21_V_per_m2": 4.75, "asymmetry": 0.02, "Vzz_axis": "along b (towards a neighbouring O)", "isotope": "45Sc", "quadrupole_coupling_size_MHz": 25.3, "highest_NQR_line_MHz": 5.42}, "Sc2": {"Vzz_1e21_V_per_m2": -2.46, "asymmetry": 0.2, "Vzz_axis": "along b (towards a neighbouring N)", "isotope": "45Sc", "quadrupole_coupling_size_MHz": 13.1, "highest_NQR_line_MHz": 2.8}, "O": {"Vzz_1e21_V_per_m2": 0.45, "asymmetry": 0.54, "isotope": "17O", "quadrupole_coupling_size_MHz": 0.277, "highest_NQR_line_MHz": 0.079}, "N": {"Vzz_1e21_V_per_m2": -0.25, "asymmetry": 0.82, "isotope": "14N", "quadrupole_coupling_size_MHz": 0.125, "highest_NQR_line_MHz": 0.119}}}, "structure": {"cell": {"a": 3.164, "b": 4.473, "c": 9.504}, "sites": [["Sc", "2a", 0, 0, 0], ["Sc", "4i", 0, 0, 0.3273], ["O", "2d", 0.5, 0, 0.5], ["N", "4j", 0.5, 0, 0.1662]], "relaxed_in": "r²SCAN", "starting_structure": "a calculated one from the Alexandria database"}, "ground_state": {"method": "r²SCAN", "program": "dft", "energy_above_hull_meV_per_atom": 0, "magnetic_order": "none"}, "notes_on_the_results": {"notes": ["At O and N, a coarser mesh of k-points may change the gradient by up to a quarter, or by 0.04 × 10²¹ V/m² where it is small.", "Where the asymmetry is near 1, Vzz's sign and axis say little."]}, "run_times": {"this_property": ["r²SCAN single point with electric field gradients (6 atoms, 6,000 k-points): 11 s on 16 vCPUs (AMD EPYC).", "r²SCAN single point with electric field gradients (6 atoms, 2,880 k-points): 19 s on 4 vCPUs (AMD EPYC).", "Together these used 4.2 vCPU-minutes."]}}